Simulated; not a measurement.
{"formula": "TiNi", "space_group": "Pnma", "property": "relaxed structure and formation energy", "method": {"name": "r²SCAN", "program": "dft", "known_error": "On alloys and other crystals with few anions or none in our tests, it missed measured formation enthalpies by 0.05 eV per atom and volumes by 1.5% on average. Its competing phases and elements may have used any of our builds. Put on one zero, their energies agreed within 0.13 meV per atom in nine of ten, but about one magnetic run in fifty ended in another state."}, "notes": ["A learned potential took the relaxation's first steps, and DFT finished it. No distortion of lower symmetry was looked for, except any that an order of spins or orbitals brings, so the crystal may be unstable against one.", "The hull is built from a list of measured and predicted phases of these elements, in the same method. Most of those were relaxed by a learned potential and then loosely by DFT, which in a few left the potential's cell as it was.", "In our tests the cohesive energies of 22 transition metals missed by 0.4 eV per atom on average, and a compound carries its elements' errors in proportion.", "The states at the Fermi level are averaged over about 0.1 eV.", "The formation energy is relative to ω-Ti (lower in r²SCAN than its usual form) and ferromagnetic fcc Ni."], "structure": {"cell": {"a": 5.159, "b": 4.065, "c": 5.096}, "sites": [["Ti", "4c", 0.1595, 0.25, 0.1293], ["Ni", "4c", 0.0607, 0.25, 0.6398]], "relaxed_in": "r²SCAN", "before_relaxation": {"source": "a calculated one from the Open Quantum Materials Database", "space_group": "Pnma", "cell": {"a": 5.178, "b": 4.08, "c": 5.107}, "sites": [["Ti", "4c", 0.1582, 0.25, 0.1293], ["Ni", "4c", 0.0609, 0.25, 0.6394]]}}, "values": {"formation_energy_eV_per_atom": -0.399, "energy_above_hull_meV_per_atom": 0, "cohesive_energy_eV_per_atom": 5.07, "band_gap_eV": 0.0, "states_at_fermi_level_per_eV_per_atom": 0.55, "unenhanced_sommerfeld_coefficient_mJ_per_K2_per_mol_of_atoms": 1.31, "density_g_per_cm3": 6.62, "volume_Å3_per_atom": 13.36, "magnetic_order": "none", "dimensions_of_bonding": 3, "is_polar": false, "nearest_neighbours_Å": {"Ti–Ni": 2.48}, "neighbours": {"Ti": "7 Ni at 2.48 to 2.65 Å and 4 Ti (2 at 2.86 and 2 at 2.93 Å)", "Ni": "7 Ti at 2.48 to 2.65 Å and 4 Ni (2 at 2.56 and 2 at 2.81 Å)"}, "lowest_mixture_of_other_formulas": [{"formula": "Ti7Ni6", "space_group": "R-3m", "share_of_atoms": 0.696, "formation_energy_eV_per_atom": -0.349, "structure_is_from": "OQMD"}, {"formula": "Ti7Ni10", "space_group": "Cmce", "share_of_atoms": 0.304, "formation_energy_eV_per_atom": -0.412, "structure_is_by_analogy": true}], "energy_above_that_mixture_meV_per_atom": -31}, "measured": ["Measured on NiTi (austenite, Pm-3m): band gap 0 eV (metallic, no gap).", "Measured on NiTi (phase not stated): band gap 0 eV (metallic, no gap).", "Measured on NiTi (austenite, Pm-3m): density 6.45 g/cm³.", "Measured on NiTi (phase not stated): density 6.5 g/cm³ (296 K, Nitinol 55, 55 wt% Ni).", "Measured on NiTi (high-temperature phase, Pm-3m): density 6.45 g/cm³ (Nitinol, near-equiatomic).", "Measured on NiTi (B2, Pm-3m): formation enthalpy -67.7 kJ/mol (298.15 K, calorimetry).", "Measured on NiTi (CsCl type, Pm-3m): formation enthalpy -15.9 kcal/mol (298 K).", "Measured on TiNi (B2, Pm-3m): formation enthalpy -67 kJ/mol, or -0.347 eV/atom.", "Measured on TiNi (P21/m): volume 13.73 Å³/atom (diffraction).", "Measured on TiNi (P21/m): volume 13.69 Å³/atom (diffraction)."], "notes_on_the_results": {"notes": ["Another structure of this formula, one from the Materials Project in space group P2_1/m, lies 1 meV per atom below the crystal, which counts as a tie, and has nearly the same volume.", "The relaxed crystal is itself among the listed phases, one from OQMD.", "No lower state came from starting with parallel or opposed spins."]}, "run_times": {"relaxation_and_ground_state": ["The learned potential PET-OMat, first guess at the structure, which DFT may not use (8 atoms): 16 s on 4 vCPUs (AMD EPYC).", "r²SCAN single point, 10 runs (8 atoms): from 8 s (300 k-points, light settings) to 50 s (300 k-points, spin-polarised, light settings) on 4 vCPUs (Intel Xeon), summing to 3.9 min.", "r²SCAN single point, 2 runs (16 atoms, 180 k-points, spin-polarised, light settings): 14 to 16 s each on 16 vCPUs (Intel Xeon).", "r²SCAN relaxation (8 atoms, 350 k-points, 7 steps): 10 s on 16 vCPUs (Intel Xeon).", "r²SCAN single point with band energies (8 atoms, 420 k-points, bands at 330 k-points): 10 s on 16 vCPUs (Intel Xeon).", "Together these used 30 vCPU-minutes."]}}